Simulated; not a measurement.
{"formula": "MnB2S4O16", "space_group": "P2_1/c", "property": "dielectric response", "method": {"name": "r²SCAN+U (U = 1.7 eV on Mn) finite displacements for the vibrations and the Born charges, by forces and Berry phases, and HSE06 perturbation theory for the electronic permittivity, at 0 K, in its magnetic order", "program": "dft", "known_error": "In our tests of this method on magnetic insulators in which HSE06 gave a value, most of them with a U, the electronic permittivity was typically 5% from the measured one (12 crystals, whose mean errors reached 10%), and the static one typically 7% (15, many measured at room temperature, whose mean errors reached 21%)."}, "notes": ["Perturbation theory here doesn't take r²SCAN with spin, so the electronic permittivity is HSE06's, on the same structure.", "The indices and the reflectance, at normal incidence, hold well below the gap and above the vibrations, and the polarisability is by Clausius and Mossotti's relation. A single permittivity is a mean over directions, and the single index and the reflectance follow from the mean electronic permittivity. The principal indices are listed lowest first, and the birefringence is their spread.", "Tensors have x along a and y in the plane of a and b, and a Born tensor is that of the atom at its site's listed position, with a row for each direction of the field. An element's sites are numbered in the structure's order.", "The listed frequencies are harmonic, at Γ and transverse, with each degenerate set given once. Stability away from Γ wasn't calculated.", "The remaining notes are on the crystal's structure and ground state.", "In our tests on oxides of divalent Mn or Ni, the gap in r²SCAN with a U was mostly too narrow, by up to 1.8 eV.", "r²SCAN+U can choose the wrong magnetic order, or give one to a crystal that really has none."], "structure": {"cell": {"a": 8.148, "b": 7.937, "c": 9.979, "beta": 119.12}, "sites": [["Mn", "2a", 0, 0, 0], ["B", "4e", 0.2792, 0.025, 0.6395], ["S", "4e", 0.0415, 0.5866, 0.8552], ["S", "4e", 0.4384, 0.1696, 0.1509], ["O", "4e", 0.0411, 0.744, 0.9264], ["O", "4e", 0.0671, 0.5965, 0.723], ["O", "4e", 0.1395, 0.512, 0.1907], ["O", "4e", 0.1935, 0.0311, 0.4698], ["O", "4e", 0.2928, 0.042, 0.0824], ["O", "4e", 0.3589, 0.1869, 0.7051], ["O", "4e", 0.4144, 0.6103, 0.1889], ["O", "4e", 0.4798, 0.7262, 0.4381]], "relaxed_in": "r²SCAN+U (U = 1.7 eV on Mn)", "starting_structure": "a calculated one from the Open Quantum Materials Database"}, "values": {"static_permittivity": 5.16, "electronic_permittivity": 2.4, "ionic_permittivity": 2.76, "refractive_index": 1.55, "principal_refractive_indices": [1.54, 1.545, 1.564], "birefringence": 0.024, "reflectance_below_the_gap": 0.046, "electronic_polarisability_Å3_per_formula_unit": 21.4, "static_permittivity_tensor": [[4.98, 0, 0.53], [0, 5.48, 0], [0.53, 0, 5.03]], "electronic_permittivity_tensor": [[2.41, 0, 0.04], [0, 2.39, 0], [0.04, 0, 2.41]], "born_charges_e": [{"site": "Mn", "mean": 2.73, "tensor": [[2.68, 0.14, -0.25], [0.24, 2.7, 0.28], [0.06, 0.04, 2.81]]}, {"site": "B", "mean": 2.75, "tensor": [[2.87, 0.09, 0.48], [-0.4, 2.81, 0.62], [0.55, -0.54, 2.58]]}, {"site": "S1", "mean": 3.68, "tensor": [[3.77, 0.25, -0.06], [-0.2, 3.34, 0.05], [-0.21, -0.45, 3.94]]}, {"site": "S2", "mean": 3.68, "tensor": [[3.6, -0.12, 0.57], [-0.57, 3.9, -0.21], [0.35, -0.09, 3.55]]}, {"site": "O1", "mean": -1.34, "tensor": [[-0.94, 0.22, 0.14], [0.38, -2.02, -0.51], [0.17, -0.35, -1.07]]}, {"site": "O2", "mean": -1.38, "tensor": [[-1.25, 0.04, 0.72], [0.05, -0.84, -0.1], [0.72, -0.1, -2.05]]}, {"site": "O3", "mean": -1.51, "tensor": [[-2.58, -0.39, -0.02], [-0.37, -1.0, -0.04], [-0.11, -0.12, -0.95]]}, {"site": "O4", "mean": -1.56, "tensor": [[-1.05, -0.31, -0.5], [-0.24, -1.19, -0.7], [-0.36, -0.62, -2.43]]}, {"site": "O5", "mean": -1.41, "tensor": [[-1.73, -0.57, -0.5], [-0.55, -1.37, -0.28], [-0.58, -0.38, -1.13]]}, {"site": "O6", "mean": -1.59, "tensor": [[-1.36, -0.91, 0], [-0.94, -2.54, -0.05], [-0.03, 0.01, -0.88]]}, {"site": "O7", "mean": -1.65, "tensor": [[-1.4, -0.65, -0.92], [-0.64, -1.56, -0.79], [-0.79, -0.89, -1.99]]}, {"site": "O8", "mean": -1.05, "tensor": [[-1.26, 0.16, 0.2], [0.07, -0.9, -0.12], [0.25, -0.16, -0.98]]}], "infrared_active_frequencies_cm-1": [62, 70, 72, 79, 100, 109, 117, 123, 131, 151, 155, 159, 173, 185, 203, 212, 217, 240, 242, 247, 270, 283, 290, 296, 298, 353, 390, 425, 441, 445, 451, 480, 483, 524, 541, 547, 560, 565, 572, 582, 586, 611, 615, 627, 639, 688, 711, 873, 882, 885, 898, 900, 923, 957, 973, 991, 1014, 1033, 1108, 1146, 1155, 1186, 1197, 1203, 1219, 1323, 1327, 1367, 1372], "permittivity_that_each_adds": [0.01, 0.0, 0.01, 0.0, 0.08, 0.1, 0.02, 0.01, 0.24, 0.02, 0.14, 0.08, 0.01, 0.05, 0.28, 0.0, 0.13, 0.0, 0.01, 0.0, 0.01, 0.0, 0.05, 0.0, 0.04, 0.06, 0.0, 0.01, 0.01, 0.06, 0.0, 0.0, 0.08, 0.01, 0.0, 0.17, 0.01, 0.01, 0.03, 0.01, 0.02, 0.04, 0.0, 0.01, 0.08, 0.0, 0.0, 0.29, 0.01, 0.05, 0.03, 0.0, 0.11, 0.0, 0.0, 0.04, 0.08, 0.05, 0.04, 0.0, 0.0, 0.01, 0.02, 0.0, 0.01, 0.02, 0.05, 0.02, 0.01], "other_optical_frequencies_cm-1": [54, 60, 71, 89, 91, 106, 118, 128, 139, 153, 158, 165, 169, 180, 199, 204, 239, 240, 289, 294, 341, 348, 360, 391, 422, 432, 437, 439, 462, 468, 488, 491, 534, 549, 560, 564, 571, 597, 600, 629, 633, 683, 708, 719, 839, 843, 860, 889, 914, 925, 966, 982, 990, 992, 1022, 1106, 1116, 1125, 1175, 1201, 1228, 1232, 1308, 1357, 1363, 1397], "highest_polar_longitudinal_frequency_cm-1": 1412}, "ground_state": {"method": "r²SCAN+U", "program": "dft", "energy_above_hull_meV_per_atom": 0, "magnetic_order": "antiferromagnetic"}, "notes_on_the_results": {"notes": ["Of the 2.76 that the ions add to the mean permittivity, 0.29 comes from the vibration at 873 cm⁻¹ (kinetic energy 69% O and 23% B), 0.28 from that at 203 cm⁻¹ (53% Mn and 45% O) and 0.24 from that at 131 cm⁻¹ (46% O, 38% Mn and 15% S). The polar vibrations' mean frequency, weighted by what each adds and taken over inverse squares, is 217 cm⁻¹. That leaves out those under 100 cm⁻¹, which together add only 0.03.", "The lowest optical vibration's kinetic energy is 72% O and 24% S, and the highest one's 55% O and 45% S.", "The structure's symmetry forbids piezoelectricity.", "For comparison, the crystal was relaxed again and calculated wholly in PBEsol, with a U of 3.9 eV on Mn. Its volume there is 2.1% larger. Its gap on the k-mesh is then 5.45 eV. That gives a mean electronic permittivity of 2.54 and a static one of 5.49, with the lowest vibration at 49 cm⁻¹. That relaxation, and any run in PBEsol with phonons or Berry phases, count in this record's times, but not in its values."]}, "run_times": {"this_property": ["r²SCAN+U finite-difference Γ-point phonons with their ground state (46 atoms, 3×3×3 k-mesh, spin-polarised): 57 min on 16 vCPUs (Intel Xeon).", "r²SCAN+U single point with Berry-phase polarisation, 70 runs (46 atoms, 3×3×3 k-mesh, spin-polarised): 22 s to 1.7 min each on 16 vCPUs, summing to 56 min.", "HSE06 single point (46 atoms, 6 k-points, spin-polarised): 48 s on 16 vCPUs (Intel Xeon).", "HSE06 DFPT permittivity and Born charges with their ground state (46 atoms, 6 k-points, further k-points of its own for the field's response, spin-polarised): 18 min on 32 vCPUs (Intel Xeon).", "PBEsol+U single point, 2 runs (46 atoms, spin-polarised): 11 s (3×3×3 k-mesh) and 89 s (72 k-points) on 16 vCPUs.", "PBEsol+U relaxation (46 atoms, 3×3×3 k-mesh, spin-polarised, 9 steps): 1.8 min on 16 vCPUs (Intel Xeon).", "PBEsol+U single point with band energies, 2 runs (46 atoms, 72 k-points, spin-polarised): 49 s (bands at 81 k-points) and 92 s (bands at 29 k-points) on 16 vCPUs.", "PBEsol+U DFPT Γ-point phonons, permittivity and Born charges with their ground state (46 atoms, 3×3×3 k-mesh, further k-points of its own for the field's response, spin-polarised): 16 min on 16 vCPUs (Intel Xeon).", "Together these used 46 vCPU-hours."]}}